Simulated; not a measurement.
{"material": "amorphous SiO₂/largely crystalline HfO₂ with an oxide layer of 50% Ce and 50% Nb", "family": "dipole layers between amorphous silica and largely crystalline hafnia", "design": {"dopant": "Nb", "codopant": "Ce", "share": 50}, "added_cations_1e14_per_cm2": {"Ce": 3.63, "Nb": 3.63}, "method": "Learned potentials made this structure. NEP89 quenched the two films, and PET-MAD relaxed them, and then, with every mass set to 25 u, melted the middle of the stack at 5000 K, held it at 3200 K for 4.5 ps, cooled it to 1400 K in 9 ps and then to 100 K, and relaxed it. r²SCAN at 500 eV (PAW, Γ point, dipole correction) then relaxed it for up to 12 steps, towards 0.12 eV/Å. Atoms tagged 0 stayed where the potentials put them, and those tagged 2 moved as one body. The undoped stacks' and crystalline oxides' values were calculated beforehand in the DFT code, with the same PAW files. A threshold shift is the vacuum step of a blank, which is the same stack with a layer of HfO₂, less this stack's.", "check_against_measurements": "This method missed its check: for six elements, differences between mean shifts were 0.32 V off, where 0.25 was allowed and predicting no change gives 0.44. That supports a large change's direction, and not its size. The other quantities are unchecked. No measured shift was compared for Ce. No measured shift was compared for Nb.", "limits": "There is no silicon channel, gate metal or fixed charge, and the layer was put at the interface by hand. The potentials have no explicit long-range electrostatics. PET-MAD's energies favour large dipoles more than r²SCAN's do, so it probably exaggerates differences between layers. The slab's free faces can set its gap. The melt's height is fixed by an assumed volume for each oxide, which the added thickness mostly repeats.", "note": "This is one small glass. Its step scatters from glass to glass by 0.6 to 1.2 V, depending on the layer, so only the mean of many is a prediction. A state's shares are as the DFT code divides it among the atoms, and another division would give other shares.", "zero_of_the_shifts": "The blank only adds HfO₂ to HfO₂, which should shift nothing, yet its vacuum step lies 0.26 ± 0.05 V from that of the stack with no layer, for an unknown cause. So the zero of these shifts is unsure by about that much, and those from the blank were mostly more negative than the measured ones.", "threshold_shift_of_all_cells_V": {"mean": -0.477, "standard_error": 0.052, "cells": 123, "mean_from_the_stack_with_no_layer": -0.204}, "r2SCAN": {"vacuum_step_hafnia_less_silica_eV": -0.686, "slab_gap_eV": 1.109, "highest_filled_state_shares": {"O": 0.93, "Si": 0.0, "Hf": 0.04, "Nb": 0.0, "Ce": 0.03}, "lowest_empty_state_shares": {"O": 0.03, "Si": 0.0, "Hf": 0.0, "Nb": 0.0, "Ce": 0.97}, "threshold_shift_V": -0.282, "largest_force_left_eV_per_angstrom": 0.119, "dopants": {"Ce": {"effective_coordination_number": 4.57, "oxygen_bond_angstrom": 2.202, "share_of_its_oxygens_on_Si": 0.35, "share_of_its_oxygens_on_Hf": 0.55}, "Nb": {"effective_coordination_number": 4.49, "oxygen_bond_angstrom": 1.921, "share_of_its_oxygens_on_Si": 0.33, "share_of_its_oxygens_on_Hf": 0.39}}, "Si_O_Si_bridges": 42, "oxygens_on_one_Si": 12, "O_O_bonds": 0}, "structure_from_the_learned_potentials": {"cell_angstrom": [10.5, 10.5, 30.0], "elements": "O O O Si O O Si O O Si Si Si O O Si Si O Si O Si O Si Si Si O O Si O Si O O O Si Si O O Si O O Si O O Si O O O O O O O O O O Si O Si Si O O Si O O O O O O O O Si O O O O Hf Hf O O O O O O O O Hf Hf O O Hf O O O Hf O O O O Hf Hf O O O O Hf O Hf O O O Hf O Hf Hf O O O O O Hf Hf Hf O O O Hf Hf O O Hf O Hf O O O Hf O Hf O O O O Hf O Hf O O O O O O Nb O O O O O Nb O O O Nb O O Ce Ce Nb O O O Ce Ce", "tags": "01101111001111000100001000001101110101111011110100001100111001111000101021211221222121121211111111222211122221221211122112212211122222112112221111111111111111111111111111", "positions_angstrom": [[9.99, 1.163, 5.442], [5.053, 10.316, 10.624], [7.187, 6.298, 9.988], [6.334, 0.602, 7.232], [10.175, 8.265, 9.367], [5.463, 7.124, 19.82], [7.104, 5.734, 13.303], [2.541, 0.154, 11.368], [8.33, 4.993, 7.935], [7.31, 4.896, 9.199], [0.159, 1.737, 9.349], [3.723, 7.581, 9.37], [7.357, 8.949, 10.626], [9.255, 1.517, 10.085], [10.016, 8.405, 7.823], [2.273, 7.023, 7.052], [2.165, 5.665, 6.154], [4.732, 5.137, 14.949], [5.89, 4.426, 8.519], [10.462, 2.546, 6.232], [2.137, 4.033, 8.224], [7.879, 7.685, 6.009], [0.854, 2.368, 15.094], [8.198, 4.75, 6.318], [9.816, 9.944, 7.322], [5.176, 10.099, 6.68], [4.969, 8.501, 6.902], [7.59, 0.715, 6.214], [8.213, 2.337, 10.998], [7.724, 3.66, 10.163], [8.616, 7.689, 7.447], [1.329, 2.709, 16.654], [9.076, 3.628, 13.826], [1.748, 9.678, 10.377], [2.608, 6.528, 8.578], [4.322, 2.178, 11.85], [9.007, 10.452, 5.997], [0.151, 3.574, 14.229], [2.669, 4.485, 10.802], [6.642, 10.356, 10.212], [1.128, 8.399, 11.256], [3.49, 7.952, 6.458], [7.706, 7.434, 11.079], [2.418, 9.199, 17.212], [0.903, 0.291, 9.515], [6.734, 1.796, 17.203], [8.546, 9.016, 5.246], [6.122, 5.877, 14.563], [6.987, 0.029, 8.597], [0.841, 7.789, 7.102], [8.214, 6.169, 5.475], [1.482, 3.083, 5.871], [4.117, 0.197, 13.268], [4.062, 0.561, 11.679], [6.249, 7.796, 6.164], [5.566, 3.624, 7.12], [1.502, 4.432, 9.699], [9.274, 7.121, 11.388], [2.796, 8.929, 9.417], [2.477, 4.132, 6.639], [10.492, 2.224, 7.814], [3.48, 6.085, 15.074], [4.27, 6.777, 10.629], [0.722, 3.065, 10.098], [6.426, 4.659, 12.283], [5.664, 2.043, 7.432], [4.088, 3.887, 6.492], [4.992, 8.235, 8.491], [0.138, 7.281, 10.556], [6.736, 4.058, 6.071], [0.586, 5.79, 10.033], [9.41, 3.754, 5.888], [3.58, 0.456, 22.741], [8.85, 0.512, 20.675], [2.167, 5.712, 23.226], [2.417, 2.171, 21.213], [2.332, 9.243, 20.913], [8.788, 2.214, 24.705], [8.79, 9.21, 24.706], [10.34, 5.587, 20.881], [1.052, 0.463, 22.94], [6.303, 3.964, 22.941], [0.73, 9.214, 24.752], [2.843, 7.106, 16.674], [10.084, 0.462, 24.333], [10.106, 9.117, 17.339], [2.743, 5.679, 20.896], [2.168, 9.212, 23.226], [5.997, 1.734, 14.417], [8.789, 5.714, 24.708], [4.052, 1.325, 15.91], [8.946, 4.062, 20.511], [4.79, 9.495, 20.488], [8.019, 7.562, 18.945], [10.094, 9.553, 20.219], [9.409, 1.489, 17.801], [3.707, 7.627, 20.592], [6.312, 2.302, 19.368], [8.831, 7.457, 22.748], [3.538, 9.21, 24.699], [8.832, 0.458, 22.749], [0.73, 2.213, 24.753], [1.192, 9.187, 18.927], [4.958, 2.152, 20.952], [3.643, 3.723, 20.693], [6.304, 0.465, 22.94], [3.578, 3.96, 22.742], [1.05, 3.962, 22.938], [4.831, 7.462, 24.327], [5.849, 9.575, 17.73], [7.42, 9.214, 23.233], [2.166, 2.214, 23.225], [7.718, 9.058, 21.167], [5.978, 2.213, 24.754], [4.646, 9.358, 15.402], [10.246, 1.178, 15.254], [7.628, 2.357, 21.098], [4.831, 0.462, 24.326], [10.084, 3.962, 24.332], [0.535, 2.324, 18.64], [7.52, 3.954, 19.02], [1.053, 7.462, 22.939], [6.305, 7.464, 22.942], [1.296, 5.568, 19.104], [4.831, 3.962, 24.326], [5.978, 5.712, 24.754], [10.25, 4.234, 18.757], [6.469, 8.948, 19.521], [0.035, 7.304, 19.22], [7.418, 2.214, 23.232], [3.536, 2.211, 24.696], [3.538, 5.714, 24.697], [0.731, 5.711, 24.752], [10.084, 7.462, 24.332], [8.298, 3.028, 15.127], [9.109, 7.295, 20.712], [3.58, 7.458, 22.741], [7.795, 5.759, 21.107], [10.05, 2.156, 20.407], [8.829, 3.961, 22.749], [7.419, 5.713, 23.234], [5.978, 9.215, 24.754], [3.5, 0.63, 20.423], [1.997, 8.143, 14.95], [7.562, 10.386, 15.647], [4.898, 6.914, 17.211], [2.517, 7.466, 18.977], [7.248, 0.423, 19.479], [4.353, 1.481, 18.69], [8.42, 1.463, 16.213], [7.069, 1.179, 11.081], [8.761, 2.779, 12.454], [2.746, 5.245, 17.615], [1.752, 0.66, 19.073], [7.057, 7.158, 12.529], [5.698, 0.096, 16.23], [4.919, 4.056, 19.105], [0.713, 6.509, 17.033], [8.151, 6.52, 16.606], [9.567, 7.372, 17.426], [5.115, 4.277, 16.289], [2.176, 3.556, 19.249], [2.488, 9.981, 15.16], [4.594, 4.636, 11.347], [4.334, 2.062, 13.979], [2.185, 1.878, 14.299], [8.583, 5.166, 13.629], [4.285, 4.045, 13.764], [3.563, 3.197, 17.408], [6.343, 5.797, 17.943]]}, "structure_after_r2SCAN": {"cell_angstrom": [10.5, 10.5, 30.0], "elements": "O O O Si O O Si O O Si Si Si O O Si Si O Si O Si O Si Si Si O O Si O Si O O O Si Si O O Si O O Si O O Si O O O O O O O O O O Si O Si Si O O Si O O O O O O O O Si O O O O Hf Hf O O O O O O O O Hf Hf O O Hf O O O Hf O O O O Hf Hf O O O O Hf O Hf O O O Hf O Hf Hf O O O O O Hf Hf Hf O O O Hf Hf O O Hf O Hf O O O Hf O Hf O O O O Hf O Hf O O O O O O Nb O O O O O Nb O O O Nb O O Ce Ce Nb O O O Ce Ce", "tags": "01101111001111000100001000001101110101111011110100001100111001111000101021211221222121121211111111222211122221221211122112212211122222112112221111111111111111111111111111", "positions_angstrom": [[9.99, 1.163, 5.442], [5.063, 10.33, 10.621], [7.202, 6.304, 9.979], [6.334, 0.602, 7.232], [10.187, 8.264, 9.364], [5.469, 7.161, 19.823], [7.131, 5.714, 13.296], [2.56, 0.161, 11.389], [8.33, 4.993, 7.935], [7.31, 4.896, 9.199], [0.17, 1.738, 9.349], [3.729, 7.574, 9.37], [7.364, 8.95, 10.631], [9.274, 1.506, 10.09], [10.016, 8.405, 7.823], [2.273, 7.023, 7.052], [2.165, 5.665, 6.154], [4.773, 5.118, 14.986], [5.89, 4.426, 8.519], [10.462, 2.546, 6.232], [2.137, 4.033, 8.224], [7.879, 7.685, 6.009], [0.898, 2.36, 15.122], [8.198, 4.75, 6.318], [9.816, 9.944, 7.322], [5.176, 10.099, 6.68], [4.969, 8.501, 6.902], [7.59, 0.715, 6.214], [8.231, 2.34, 10.996], [7.76, 3.658, 10.146], [8.616, 7.689, 7.447], [1.36, 2.724, 16.678], [9.106, 3.596, 13.839], [1.768, 9.691, 10.388], [2.608, 6.528, 8.578], [4.338, 2.202, 11.854], [9.007, 10.452, 5.997], [0.185, 3.55, 14.236], [2.682, 4.46, 10.785], [6.654, 10.36, 10.214], [1.131, 8.417, 11.265], [3.49, 7.952, 6.458], [7.714, 7.432, 11.077], [2.404, 9.2, 17.188], [0.944, 0.308, 9.511], [6.79, 1.769, 17.216], [8.546, 9.016, 5.246], [6.137, 5.866, 14.544], [6.987, 0.029, 8.597], [0.841, 7.789, 7.102], [8.214, 6.169, 5.475], [1.482, 3.083, 5.871], [4.182, 0.201, 13.258], [4.084, 0.588, 11.678], [6.249, 7.796, 6.164], [5.566, 3.624, 7.12], [1.501, 4.435, 9.693], [9.281, 7.126, 11.384], [2.807, 8.922, 9.434], [2.477, 4.132, 6.639], [10.492, 2.224, 7.814], [3.49, 6.028, 15.08], [4.28, 6.751, 10.62], [0.716, 3.076, 10.095], [6.454, 4.649, 12.255], [5.664, 2.043, 7.432], [4.088, 3.887, 6.492], [4.992, 8.235, 8.491], [0.148, 7.293, 10.565], [6.736, 4.058, 6.071], [0.609, 5.8, 10.047], [9.41, 3.754, 5.888], [3.628, 0.508, 22.777], [8.878, 0.551, 20.71], [2.216, 5.765, 23.262], [2.456, 2.215, 21.242], [2.358, 9.279, 20.934], [8.836, 2.266, 24.742], [8.838, 9.262, 24.743], [10.371, 5.626, 20.912], [1.101, 0.515, 22.977], [6.352, 4.016, 22.977], [0.779, 9.266, 24.789], [2.842, 7.096, 16.668], [10.132, 0.514, 24.369], [10.103, 9.135, 17.355], [2.779, 5.722, 20.915], [2.217, 9.265, 23.262], [6.072, 1.69, 14.429], [8.837, 5.766, 24.744], [4.125, 1.315, 15.926], [8.984, 4.101, 20.55], [4.817, 9.529, 20.52], [8.044, 7.602, 18.987], [10.127, 9.618, 20.215], [9.465, 1.476, 17.839], [3.722, 7.665, 20.614], [6.357, 2.334, 19.402], [8.88, 7.509, 22.784], [3.587, 9.263, 24.735], [8.88, 0.51, 22.786], [0.778, 2.266, 24.79], [1.221, 9.215, 18.932], [4.997, 2.198, 20.974], [3.676, 3.762, 20.725], [6.353, 0.517, 22.976], [3.627, 4.012, 22.779], [1.099, 4.015, 22.974], [4.88, 7.515, 24.364], [5.893, 9.554, 17.76], [7.468, 9.266, 23.27], [2.215, 2.266, 23.262], [7.763, 9.109, 21.201], [6.026, 2.265, 24.79], [4.692, 9.343, 15.409], [10.318, 1.151, 15.281], [7.664, 2.401, 21.127], [4.88, 0.514, 24.362], [10.132, 4.014, 24.368], [0.563, 2.349, 18.69], [7.553, 3.982, 19.051], [1.102, 7.514, 22.976], [6.353, 7.516, 22.979], [1.324, 5.598, 19.127], [4.88, 4.015, 24.363], [6.027, 5.765, 24.791], [10.283, 4.261, 18.794], [6.498, 8.994, 19.571], [0.068, 7.347, 19.254], [7.467, 2.266, 23.269], [3.585, 2.263, 24.732], [3.587, 5.766, 24.734], [0.78, 5.764, 24.788], [10.132, 7.514, 24.368], [8.34, 2.977, 15.133], [9.14, 7.332, 20.75], [3.629, 7.511, 22.777], [7.824, 5.806, 21.128], [10.084, 2.196, 20.445], [8.877, 4.013, 22.786], [7.467, 5.766, 23.271], [6.026, 9.267, 24.79], [3.527, 0.661, 20.465], [2.052, 8.111, 14.92], [7.628, 10.352, 15.678], [4.878, 6.907, 17.197], [2.549, 7.499, 18.986], [7.27, 0.459, 19.516], [4.379, 1.503, 18.724], [8.476, 1.43, 16.251], [7.086, 1.183, 11.075], [8.787, 2.772, 12.453], [2.746, 5.249, 17.621], [1.792, 0.689, 19.087], [7.071, 7.14, 12.527], [5.76, 0.051, 16.242], [4.943, 4.082, 19.117], [0.723, 6.539, 17.066], [8.141, 6.528, 16.677], [9.568, 7.396, 17.474], [5.158, 4.256, 16.31], [2.212, 3.58, 19.277], [2.484, 9.961, 15.138], [4.544, 4.67, 11.473], [4.404, 2.027, 14.026], [2.246, 1.883, 14.346], [8.599, 5.135, 13.646], [4.349, 4.014, 13.796], [3.584, 3.188, 17.44], [6.344, 5.827, 18.011]]}, "run_times": ["melt and quench of 2 cells with the learned potential PET-MAD, 64 runs (170 atoms): 2,594 to 6,460 s each on 4 vCPUs (AMD EPYC, Intel Xeon).", "r²SCAN relaxation, 128 runs (170 atoms): 470 to 13,228 s each on 16 vCPUs (AMD EPYC, Intel Xeon).", "HSE06 single point, 4 runs (170 atoms): 803 to 1,091 s each on 16 vCPUs (AMD EPYC)."]}